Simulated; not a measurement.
{"formula": "Na3CoSc3O8", "space_group": "R-3m", "property": "electric field gradients and quadrupole couplings", "method": {"name": "r²SCAN+U (U = 2.3 eV on Co)", "program": "dft", "known_error": "In our tests on 74 crystals, none a known magnet or with a U, 83 quadrupole couplings lay typically 10% from the measured ones, but small ones can be far off, and in four salts with nearly degenerate d orbitals Fe's Mössbauer splittings were mostly 1.6 to 3 times too large."}, "notes": ["The gradients are for atoms at rest. Vzz is the tensor's principal value of largest size. A coupling is the size of eQVzz/h, for the isotope's tabulated quadrupole moment Q (Stone, IAEA, INDC(NDS)-0833, 2021). A site's number counts its element's sites in the structure's order.", "The gradients are those of the magnetic state, whose order, uneven filling of the orbitals or slight distortion can give a site a gradient or an asymmetry that the structure's symmetry forbids. Where it makes a site's atoms differ, the largest is given. An NQR line leaves out the hyperfine field of that order, which would split it.", "The remaining notes are on the crystal's structure and ground state.", "In our tests on oxides, the gap in r²SCAN with a U missed measured ones by 0.5 eV on average, and was about as often too wide as too narrow.", "r²SCAN+U can choose the wrong magnetic order, or give one to a crystal that really has none."], "caution": "The crystal's structure or ground state is in some doubt; see the notes after the results.", "structure": {"cell": {"a": 6.167, "c": 16.206}, "sites": [["Na", "9d", 0.5, 0, 0.5], ["Co", "3a", 0, 0, 0], ["Sc", "9e", 0.5, 0, 0], ["O", "6c", 0, 0, 0.2661], ["O", "18h", 0.1531, 0.8469, 0.0639]], "relaxed_in": "r²SCAN+U (U = 2.3 eV on Co)", "starting_structure": "a calculated one from the Alexandria database"}, "values": {"sites": {"Na": {"Vzz_1e21_V_per_m2": -1.24, "asymmetry": 0.1, "Vzz_axis": "at 41° to its shortest bond (to O)", "isotope": "23Na", "quadrupole_coupling_size_MHz": 3.11, "highest_NQR_line_MHz": 1.56}, "Co": {"Vzz_1e21_V_per_m2": 12.1, "asymmetry": 0.0, "isotope": "59Co", "quadrupole_coupling_size_MHz": 123, "highest_NQR_line_MHz": 26.3}, "Sc": {"Vzz_1e21_V_per_m2": 4.74, "asymmetry": 0.1, "isotope": "45Sc", "quadrupole_coupling_size_MHz": 25.2, "highest_NQR_line_MHz": 5.39}, "O1": {"Vzz_1e21_V_per_m2": 1.28, "asymmetry": 0.0, "isotope": "17O", "quadrupole_coupling_size_MHz": 0.79, "highest_NQR_line_MHz": 0.237}, "O2": {"Vzz_1e21_V_per_m2": 10.1, "asymmetry": 0.15, "isotope": "17O", "quadrupole_coupling_size_MHz": 6.25, "highest_NQR_line_MHz": 1.87}}}, "ground_state": {"method": "r²SCAN+U", "program": "dft", "energy_above_hull_meV_per_atom": 52, "magnetic_order": "antiferromagnetic"}, "notes_on_the_results": {"notes": ["Among the atoms of Na, Vzz lies along 3 different directions.", "The remaining notes are on the crystal's structure and ground state.", "The electrons with a U may settle in several states, and this is the lowest that a search found in this cell."]}, "run_times": {"this_property": ["r²SCAN+U single point with electric field gradients (30 atoms, 108 k-points, spin-polarised): 35 s on 16 vCPUs (AMD EPYC)."]}}